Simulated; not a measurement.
{"formula": "Cs2Ni(SO4)2·6H2O", "space_group": "P2_1/c", "property": "relaxed structure and formation energy", "method": {"name": "r²SCAN+U (U = 2.4 eV on Ni)", "program": "dft", "known_error": "On oxides and halides with a U in our tests, it missed measured formation enthalpies by 0.03 eV per atom and volumes by 1% on average. Its competing phases and elements may have used one too. Put on one zero, their energies agreed within 0.13 meV per atom in nine of ten, but about one magnetic run in fifty ended in another state."}, "notes": ["The hull is built from a list of measured and predicted phases of these elements, in the same method. Most of those were relaxed by a learned potential and then loosely by DFT, which in a few left the potential's cell as it was.", "The energies of the metals with a U, and of O₂, F₂ and Cl₂, each have a shift that is fitted to measured formation enthalpies.", "The formation energy leaves out zero-point energy, which matters with so much hydrogen.", "A label such as H1 counts that element's sites, in the structure's order.", "The formation energy is relative to bcc Cs, Ni's fitted energy, H₂ molecules, orthorhombic S₈ and O₂'s fitted energy.", "Our list of phases has no other structure of this formula, so none was compared.", "In our tests on oxides of divalent Mn or Ni, the gap in r²SCAN with a U was mostly too narrow, by up to 1.8 eV.", "r²SCAN+U can choose the wrong magnetic order, or give one to a crystal that really has none."], "caution": "Some of these results are doubtful; see the notes after them.", "values": {"formation_energy_eV_per_atom": -1.436, "energy_above_hull_meV_per_atom": 0, "band_gap_eV": 4.98, "gap_is_direct": false, "least_direct_gap_eV": 5.09, "density_g_per_cm3": 2.9, "volume_Å3_per_atom": 11.54, "magnetic_order": "ferromagnetic", "kind_of_order_is_decided_in_this_method": false, "net_moment_μB_per_formula_unit": 2.0, "dimensions_of_bonding": 3, "is_polar": false, "nearest_neighbours_Å": {"H–O": 0.98, "S–O": 1.48, "Ni–O": 2.04, "Cs–O": 3.05}, "neighbours": {"Cs": "10 O at 3.05 to 3.65 Å [1 more O at 3.85 Å]", "Ni": "6 O (2 at 2.04, 2 at 2.07 and 2 at 2.09 Å) [NiO₆ octahedron]", "H1, H3, H4 and H6": "1 O at 0.98 Å, facing 1 O at 1.76 to 1.80 Å (O–H···O 166 to 171°)", "H2 and H5": "1 O at 0.98 Å, facing 1 O at 1.69 to 1.74 Å (O–H···O 168 to 173°)", "S": "4 O (2 at 1.48 and 2 at 1.49 Å)", "O1, O3 and O5": "2 H at 0.98 Å (104 to 109° apart), 1 Ni at 2.04 to 2.09 Å and 1 Cs at 3.28 to 3.65 Å", "O2 and O7": "1 S at 1.49 Å and 1 Cs at 3.05 to 3.09 Å", "O4": "1 S at 1.48 Å and 3 Cs (1 at 3.24, 1 at 3.34 and 1 at 3.47 Å)", "O6": "1 S at 1.48 Å and 2 Cs at 3.10 and 3.11 Å"}, "shortest_distances_of_other_pairs_Å": {"Cs–S": 3.72}, "lowest_mixture_of_other_formulas": [{"formula": "NiSO4·6H2O", "space_group": "P4_32_12", "share_of_atoms": 0.774, "formation_energy_eV_per_atom": -1.221}, {"formula": "Cs2SO4", "space_group": "Pnma", "share_of_atoms": 0.226, "formation_energy_eV_per_atom": -2.128, "structure_is_from": "the Materials Project"}], "energy_above_that_mixture_meV_per_atom": -10}, "structure": {"cell": {"a": 6.362, "b": 12.742, "c": 9.227, "beta": 106.95}, "sites": [["Cs", "4e", 0.3545, 0.1452, 0.6304], ["Ni", "2a", 0, 0, 0], ["H", "4e", 0.015, 0.681, 0.6491], ["H", "4e", 0.0735, 0.5942, 0.7744], ["H", "4e", 0.0845, 0.1282, 0.2347], ["H", "4e", 0.3145, 0.0976, 0.2079], ["H", "4e", 0.3078, 0.6384, 0.5234], ["H", "4e", 0.333, 0.5581, 0.404], ["S", "4e", 0.2588, 0.6456, 0.1037], ["O", "4e", 0.0122, 0.1071, 0.8313], ["O", "4e", 0.0586, 0.6825, 0.1412], ["O", "4e", 0.158, 0.1112, 0.158], ["O", "4e", 0.1978, 0.5782, 0.9675], ["O", "4e", 0.2942, 0.563, 0.499], ["O", "4e", 0.3864, 0.7374, 0.0786], ["O", "4e", 0.3984, 0.5836, 0.2331]], "relaxed_in": "r²SCAN+U (U = 2.4 eV on Ni)", "before_relaxation": {"source": "a measured one from the Crystallography Open Database", "space_group": "P2_1/c", "cell": {"a": 6.358, "b": 12.767, "c": 9.259, "beta": 107}, "sites": [["Cs", "4e", 0.3547, 0.1451, 0.6284], ["Ni", "2a", 0, 0, 0], ["H", "4e", 0.013, 0.665, 0.652], ["H", "4e", 0.056, 0.599, 0.74], ["H", "4e", 0.1, 0.122, 0.22], ["H", "4e", 0.274, 0.102, 0.196], ["H", "4e", 0.315, 0.625, 0.52], ["H", "4e", 0.325, 0.558, 0.427], ["S", "4e", 0.259, 0.6465, 0.1034], ["O", "4e", 0.0139, 0.1062, 0.833], ["O", "4e", 0.0596, 0.6832, 0.1403], ["O", "4e", 0.1577, 0.1093, 0.1585], ["O", "4e", 0.198, 0.5814, 0.9674], ["O", "4e", 0.2937, 0.5628, 0.4988], ["O", "4e", 0.3882, 0.7375, 0.0809], ["O", "4e", 0.3961, 0.5838, 0.2304]]}}, "measured": ["Measured at an unlisted temperature: a = 6.358 Å, b = 12.767 Å, c = 9.259 Å and β = 107.00° (Euler et al., Zeitschrift für Kristallographie - New Crystal Structures 218, 409, 2003; COD 8100510). The relaxed volume is 0.5% smaller. In the measured cell, the relaxed fractional coordinates put every atom but H within 0.05 Å of its measured place, and every H within 0.32 Å. A measured place of H is often rough, above all where it was found with X-rays, which hardly see H and put it too near the atom that it is bonded to."], "notes_on_the_results": {"notes": ["DFT reaches this structure both by itself and after a learned potential has taken the relaxation's first steps. No distortion of lower symmetry was looked for, except any that an order of spins or orbitals brings, so the crystal may be unstable against one.", "The lowest orders that were compared lie within 1 meV per magnetic atom of each other, so in this method the crystal would order only below about 10 K, if at all, unless other pairs of spins couple more strongly.", "The relaxed crystal is itself among the listed phases, one from the Materials Project, and the Materials Project or the COD lists a sample in its space group.", "The magnetic order is undecided, since the lowest states are too close to rank with confidence.", "Occupations of the d shells' natural orbitals, out of 1 for each spin, with U = 2.4 eV on Ni: Ni, majority 1.00 × 5 and minority 1.00 × 3, 0.13, 0.11.", "The band gap runs from the top of the valence bands at the zone-boundary point k = (0.5, 0, 0) in the majority spin to the bottom of the conduction bands at Γ in the other. The least direct gap within one spin lies at Γ. Here k is in the reciprocal axes of the conventional cell."]}, "run_times": {"relaxation_and_ground_state": ["The learned potential PET-OMat, first guess at the structure, which DFT may not use (62 atoms): 25 s on 4 vCPUs (AMD EPYC).", "r²SCAN+U single point, 13 runs: from 11 s (62 atoms, 12 k-points, light settings) to 67 s (62 atoms, 63 k-points, spin-polarised) on 16 vCPUs (AMD EPYC), summing to 5.6 min.", "r²SCAN+U relaxation, 2 runs (62 atoms, 12 k-points, spin-polarised, 7 steps): 37 to 56 s each on 16 vCPUs (AMD EPYC).", "r²SCAN+U single point with band energies, 2 runs (62 atoms, 63 k-points, spin-polarised): 63 s (bands at 33 k-points) and 95 s (bands at 70 k-points) on 16 vCPUs (AMD EPYC).", "Together these used 2.6 vCPU-hours."]}}